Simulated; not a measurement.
{"formula": "Mg14NiGa", "space_group": "Amm2", "property": "plasma frequency and Fermi velocity", "method": {"name": "r²SCAN", "program": "The DFT code and BoltzTraP2 26.3.1", "known_error": "In our tests on 28 metals, its plasma frequencies missed the measured ones by 13% in the median and were mostly too high, most of all in the magnets Fe and FeSn, at 1.7 and 2.6 times the measured."}, "notes": ["BoltzTraP2 interpolated the bands from 5380 irreducible k-points. The sums over the Fermi surface are at 300 K, without spin–orbit coupling. The plasma frequency is Drude's, unscreened. All electrons are taken to have one mean free path λ, which isn't calculated. Correlations that make electrons heavier are left out."], "values": {"plasma_frequency_eV": 4.9, "rms_fermi_velocity_1e5_m_per_s": 7.3, "resistivity_times_mean_free_path_1e-16_ohm_m2": 16.0, "lowest_plasma_frequency_eV": 4.82, "highest_plasma_frequency_eV": 4.95, "resistivity_times_mean_free_path_along_best_axis_1e-16_ohm_m2": 15.6, "resistivity_times_mean_free_path_along_worst_axis_1e-16_ohm_m2": 16.6}, "structure": {"cell": {"a": 9.864, "b": 6.315, "c": 10.676}, "sites": [["Mg", "2a", 0, 0, 0], ["Mg", "2a", 0, 0, 0.4994], ["Mg", "4c", 0.2493, 0, 0.6705], ["Mg", "4c", 0.255, 0, 0.1688], ["Mg", "4d", 0, 0.2492, 0.2543], ["Mg", "4e", 0.5, 0.2474, 0.2315], ["Mg", "8f", 0.2786, 0.2423, 0.9263], ["Ni", "2b", 0.5, 0, 0.0149], ["Ga", "2b", 0.5, 0, 0.5025]], "relaxed_in": "r²SCAN", "starting_structure": "a calculated one from the Alexandria database"}, "ground_state": {"method": "r²SCAN", "program": "dft", "energy_above_hull_meV_per_atom": 83, "magnetic_order": "none"}, "notes_on_the_results": {"notes": ["The plasma frequency is 4.95 eV along c, 4.94 along a and 4.82 along b, with a root mean square of 4.90. On their own k-mesh, these sums have 0.36 states per eV and atom at the Fermi level.", "The resistivity times λ is 15.6 × 10⁻¹⁶ Ω m² along a, 15.8 along c and 16.6 along b, with a harmonic mean of 16.0."]}, "run_times": {"this_property": ["r²SCAN single point with band energies, 15 runs (16 atoms, 144 k-points): from 19 s (bands at 55 k-points) to 2.1 min (bands at 1,345 k-points) on 16 vCPUs, summing to 16 min.", "BoltzTraP2, band interpolation and Boltzmann transport, 5 runs (16 atoms, 12 bands): from 5 s (55 irreducible k-points) to 30 s (1,951 irreducible k-points) on 4 vCPUs (AMD EPYC), summing to 58 s.", "BoltzTraP2, band interpolation and Boltzmann transport (16 atoms, 12 bands, 5,380 irreducible k-points): 93 s on 32 vCPUs (AMD EPYC).", "Together these used 5.2 vCPU-hours."]}}